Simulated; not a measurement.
{"formula": "CsZrF5", "space_group": "P4/mmm", "property": "Bader charges", "method": {"name": "r²SCAN, with Bader's analysis of the density", "program": "our DFT code", "known_error": "In our tests on over 100 crystals, our DFT code's and VASP's mean charges of an element differed by 0.01 e in the median, and by about 0.3 e at most, in perchlorates, where our DFT code's match a calculation with all the electrons."}, "notes": ["A Bader charge is not an oxidation state: in a salt it's usually smaller, and in an alloy it also counts how the atoms share the space.", "Our own script averages the atoms' charges, and gives any maximum of the density on a bond between two like atoms of a non-metal or metalloid to those atoms.", "The remaining notes are on the crystal's structure and ground state.", "The gap of a halide in r²SCAN is typically 25 to 35% too narrow, by our tests."], "caution": "The crystal's structure or ground state is in some doubt; see the notes after the results.", "structure": {"cell": {"a": 6.043, "c": 4.188}, "sites": [["Cs", "1a", 0, 0, 0], ["Zr", "1d", 0.5, 0.5, 0.5], ["F", "1c", 0.5, 0.5, 0], ["F", "4k", 0.2679, 0.2679, 0.5]], "relaxed_in": "r²SCAN", "starting_structure": "a calculated one from the Alexandria database"}, "values": {"mean_charges_e": {"Cs": 0.95, "Zr": 2.88, "F": -0.77}, "mean_basin_volumes_Å3": {"Cs": 36.4, "Zr": 9.9, "F": 17.8}}, "ground_state": {"method": "r²SCAN", "program": "our DFT code", "energy_above_hull_meV_per_atom": 68, "magnetic_order": "none"}, "notes_on_the_results": {"notes": ["The basins leave out 11% of the cell, where the density is under 0.001 electrons per bohr³.", "The remaining notes are on the crystal's structure and ground state.", "The crystal's relaxation began in space group Imma with 14 atoms in the primitive cell, and ended within 0.03 Å of the higher symmetry of space group P4/mmm.", "The crystal lies 68 meV per atom above another structure of this formula, one built by analogy with a form of CsTbF₅, in space group Cmce."]}, "run_times": {"this_property": ["Our DFT code, r²SCAN single point with Bader charges (7 atoms, 250 k-points): 14 s on 4 vCPUs (Intel Xeon)."]}}